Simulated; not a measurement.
{"formula": "Li2CdSiS4", "space_group": "Pmn2_1", "property": "point defect", "of": {"defect": "In on Cd's site"}, "method": {"name": "DD-RSH-CAM supercell at one k-point, with the atoms held where r²SCAN left them after a search in PBEsol, and corrected for its size", "program": "VASP 6.6.1, with our DFT code for the band gap and the permittivities, and pydefect 0.10.1 for the correction", "known_error": "Seventeen donors' levels were 0.19 eV from measured ones on average, but the six deeper than 0.1 eV were 0.4 off and the worst 1.7."}, "notes": ["Charges from +1 to −1 were calculated, in a supercell of 64 atoms whose images lie 12.0 Å apart. There, at one mean-value k-point, away from Γ, VASP relaxed eleven defect structures with PBEsol, and then, with r²SCAN, the best at each charge that the defect held. A relaxation stops, often at its first step in the second functional, once it is predicted to gain under 4 meV more in the first or 8 meV in the second, and that gain is counted. One that runs out of steps may have up to 50 meV left. The size correction (after Kumagai and Oba) uses a static permittivity of 6.3 to 8.1 by axis.", "Only the nearest neighbours are listed, so longer bonds may be left out.", "The remaining notes are on the crystal's structure and ground state.", "The gap in r²SCAN is typically 20 to 30% too narrow, by our tests."], "caution": "Some of these results are doubtful; see the notes after them.", "structure": {"cell": {"a": 7.662, "b": 6.801, "c": 6.342}, "sites": [["Li", "4b", 0.2457, 0.1702, 0], ["Cd", "2a", 0, 0.3554, 0.4998], ["Si", "2a", 0, 0.6756, 1.0006], ["S", "2a", 0, 0.3761, 0.903], ["S", "2a", 0, 0.6947, 0.3361], ["S", "4b", 0.223, 0.8282, 0.8825]], "relaxed_in": "r²SCAN", "starting_structure": "a calculated one from the Open Quantum Materials Database"}, "values": {"host_band_gap_eV": 4.77, "stable_charges": [1, 0, -1], "transition_levels": [{"charges": "+1/0", "above_valence_band_eV": 3.5, "below_conduction_band_eV": 1.27}, {"charges": "0/-1", "above_valence_band_eV": 3.52, "below_conduction_band_eV": 1.25}]}, "ground_state": {"method": "r²SCAN", "program": "our DFT code", "energy_above_hull_meV_per_atom": 0, "magnetic_order": "none"}, "notes_on_the_results": {"notes": ["VASP then ran DD-RSH-CAM on three of the defect's structures and on the perfect cell, with the atoms held. Those are the states that were stable in r²SCAN or might become so, and the hybrid hasn't tested any other charge. The valence-band top is the perfect cell's highest level, moved by r²SCAN's step from its k-point to the true top, and the gap of 4.8 eV is DD-RSH-CAM's by our DFT code. DD-RSH-CAM's share of exact exchange falls from 100% at short range to 23% at long range, which is the inverse of the crystal's electronic permittivity, and is half way between at 0.4 Å.", "As the Fermi level rises through the gap, the defect's charge goes from +1 to 0, then −1. (+1/0) lies 3.50 eV above the valence-band top and 1.27 eV below the conduction-band bottom. (0/−1) lies 3.52 eV above the valence-band top and 1.25 eV below the conduction-band bottom.", "Counting from the valence-band top, the study from r²SCAN's energies, in HSE06's gap of 3.9 eV, has (+1/0) at 2.84 eV; (0/−1) at 2.93 eV. That puts (+1/0) 1.03 eV and (0/−1) 0.93 eV below HSE06's conduction-band bottom.", "At a charge of +1, it has 4 S at 2.47 to 2.52 Å, where Cd had 4 S at 2.53 to 2.57 Å. At a charge of 0, with one unpaired electron and 47% of the atoms' spin on one In, it has 4 S at 2.66 to 2.71 Å, where Cd had 4 S at 2.53 to 2.57 Å. At a charge of −1, it has 4 S at 2.89 to 3.03 Å, where Cd had 4 S at 2.53 to 2.57 Å, and lies 0.3 Å off the site, and one S atom has moved 0.8 Å away from the defect's site.", "The charge 0 is stable by only 0.01 eV, which is within this method's error, so it may not be stable at all."]}, "run_times": {"this_property": ["Our DFT code, r²SCAN DFPT permittivity and Born charges with their ground state (16 atoms, 36 k-points, further k-points of its own for the field's response): 35 s on 16 vCPUs (AMD EPYC).", "Our DFT code, RPA@r²SCAN dielectric matrix at one q-point with its ground state (16 atoms, 2 k-points, 1,379 empty bands, 150 eV screening cutoff): 84 s on 16 vCPUs (Intel Xeon).", "Our DFT code, DD-RSH-CAM single point (16 atoms, 3×3×3 k-mesh): 30 s on 16 vCPUs (AMD EPYC).", "Our DFT code, DD-RSH-CAM's screened stand-in single point with band energies (16 atoms, 3×3×3 k-mesh, bands at 2 k-points): 76 s on 16 vCPUs (Intel Xeon).", "Our DFT code, r²SCAN single point (16 atoms, 36 k-points): 9 s on 4 vCPUs (AMD EPYC 9R45).", "Our DFT code, HSE06 single point with band energies (16 atoms, 3×3×3 k-mesh, bands at 2 k-points): 56 s on 16 vCPUs (AMD EPYC).", "Our DFT code, r²SCAN single point with band energies (16 atoms, 64 k-points, bands at 4 k-points): 23 s on 4 vCPUs (AMD EPYC).", "Our DFT code, r²SCAN DFPT Γ-point phonons, permittivity and Born charges with their ground state (16 atoms, 36 k-points, further k-points of its own for the field's response): 6 s on one H100 GPU.", "pydefect, finite-size charge corrections, 12 runs: 1 to 3 s each on 4 vCPUs (AMD EPYC), summing to 23 s.", "Its runs, timed or not, include those on the perfect crystal, and the semilocal search for the defect's structures."]}}